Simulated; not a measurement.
{"title": "A matched pair for the selective deposition of Al₂O₃: AlCl₃, with SiMe₃(NMe₂) as the inhibitor, on Cu(111) and on SiOCH", "precursor": "AlCl₃ [aluminium trichloride]", "inhibitor": "SiMe₃(NMe₂) [(dimethylamino)trimethylsilane]", "co-reactant": "H₂O [water]", "series": ["Selective deposition: each precursor, after SiMe₃(NMe₂) [(dimethylamino)trimethylsilane], on two surfaces. The first is bare Cu(111), and the second is methylated amorphous SiO₂ (a model of SiOCH), with 2.8 Si–CH₃ and 1.4 OH per nm²"], "method": "Plane-wave PAW DFT, on periodic slabs. Learned potentials quenched any glass and proposed the poses and paths, and r²SCAN+rVV10 refined the lowest, so it gives the structures, bond lengths and charges. The other functionals' energies are single points on those structures, with hybrids only where the slab has a gap. A lower pose or path may exist, and only a few sorts of first reaction were searched. On a layer those were up to three sorts at what is left of the surface, and one attack on the inhibitor.", "known_errors": "Such calculations failed our test of whether they predict a measured selectivity. A kinetic rule, which we fixed beforehand, turned their energies into a call of growth on one surface, on the other, or with no selectivity. It was right for 22 of 50 published cases (44%), where always saying “no selectivity” is right for 25. Of the 25 selective cases it got 6 and had 3 backwards, and it called 9 of the other 25 selective. Where all the functionals agreed it was right for 19 of 38. On 24 further cases it got 11, as does that same guess. This tests the slabs, the energies and that rule together, and says nothing of any one energy's accuracy. The simpler comparisons of rates that are given here weren't tested themselves, and neither they nor the methods' agreement should be read as a forecast of whether or where a film grows. Each surface is one small, ideal patch, which is taken to stay as it is. A rate is that of the most reactive site that was found, however scarce, so a face with few such sites can seem as reactive as one with many. Steps, grain boundaries, dirt, later reactions, the precursor's decomposition in the gas and the growth of nuclei are left out, so a ratio of first steps' rates isn't a film's selectivity. This method's transition states missed our check against measurements: r²SCAN+rVV10 put 18 of 19, mostly of small molecules on silicon and metals, lower against the gas than experiments do, and was off by 0.38 eV on average (76% of their mean size, or 3.7 decades in a rate at 250 °C), and rev-vdW-DF2 by 0.30 eV (59%). A second check judged r²SCAN+rVV10's mean errors by pass marks that we fixed beforehand. Its measurements are mostly of small molecules, and its desorptions mostly of weakly bound ones, near 200 K. The 55 free-energy barriers to desorption from metals were 22% off, mostly too high, which passes, but is no better than guessing one value for all (rev-vdW-DF2 was 30% off, mostly too low, and misses). Without Au and Ag r²SCAN+rVV10's error is 32%, which would miss. The 31 on bare oxides and graphite were 18% off, which passes (rev-vdW-DF2 was 29% off, and misses). The 20 prefactors of desorption were 1.5 decades off, mostly too high, which only just passes, but is no better than guessing one value for all. The 16 free-energy barriers to a first reaction on metals were 26% off, mostly too low, which misses (rev-vdW-DF2 was 26% off, mostly too low, and misses). The 14 free-energy barriers to a layer's decomposition on metals were 51% off, mostly too high, which misses, and is no better than guessing one value for all (rev-vdW-DF2 was 50% off, and misses). The worst was four times too high, in a perfect layer that left its fragments no free site, and 3 more layers gave no value. The 10 chances that a precursor reacts at a collision were 4.2 decades off, too high in 8, which misses, and is no better than guessing one value for all (rev-vdW-DF2 was 4.0 decades off, too high in 8, and misses). About half of those references are our estimates from the dose that saturates a face, whereas the calculation is for its best site. The 12 chances that H₂ or CH₄ reacts at a collision with a metal were 1.6 decades off, too high in 12, which passes (rev-vdW-DF2 was 1.0 decades off, too high in 10, and passes). The 43 full layers' densities were 27% off, which misses. On metals the outcome was right for 42 of 43 molecules that react on heating, and 18 of 27 that leave whole, which misses. Another 5 of its slowest cases hadn't ended. No rate was checked for a precursor of Mo, Ru or Hf, on a native oxide, or for any precursor on a layer. The SiOCH slab may not be in its lowest form. ", "definitions": "Energies are electronic ones, in eV, with no zero-point term. A binding energy, a top and a reaction energy count from the surface and the molecule apart, and are negative where they lie lower. A reaction's top is its highest saddle, or what stands in for one, and its products may lie higher still. Its barrier is that top above the whole molecule's bound state, as it's given. No barrier was searched between that state and the gas or a path's start, so the desorption barrier is taken as the binding's size. A reaction's values are those of the site where its path was followed, and its product may lie lower at another. A table of the fastest reaction's rates takes each method's own fastest at each temperature. But on a layer each reaction's way in from the gas was followed too, and gives the top where it's the harder step. A layer's loss counts from the intact layer, with any co-reactant apart. It's that of one of the better-held molecules, so a weaker one may go sooner, and the last ones later. A method that has no value for it is given r²SCAN+rVV10's in the fates. Those and the uptakes are a freshly dosed layer's, before any co-reactant. A star marks what is bound to the surface, and ·H a molecule or ligand that has taken up a hydrogen.", "rates": {"about": "Rates are by transition-state theory, from each named method's energies on r²SCAN+rVV10's structures, with a value for each temperature. The spread is the range of the methods' logarithms. rev-vdW-DF2 and optB88-vdW are close kin, so their agreement shows little. Gases are ideal, with their translation, rigid rotation, symmetry number and spin. Calculated vibrations are r²SCAN+rVV10's harmonic ones, of the whole molecule and of the surface's light atoms that it engages. A small imaginary one counts as real, and any under 50 cm⁻¹ is raised to that. Vibrations from the clean face are r²SCAN+rVV10's harmonic ones for the same sort of state without the inhibitor, so they leave out any entropy that crowding takes. Estimated vibrations come from a rule of ours, which turns a gas's rigid motions into soft vibrations and is fitted to calculated ones, so their prefactors are only typical ones. On 919 calculated states, most of them outside that fit, it misses the free energy's thermal part by 12% on average (about 13-fold in a rate at 280 °C), and by far more with bulky ligands, so it's shifted to match a like calculated state where there is one. Every site is taken to cover 0.2 nm², to match the calculated one, to ignore its neighbours and to trap each molecule that strikes it while it's empty. Desorption follows from that by detailed balance. “At once” marks a constant over kT/h, about 10¹³ s⁻¹, where this theory fails and no spread is given. A reaction's rate is how fast an unreacted site is converted for good, if that were its only reaction. A product can fall back until its by-product leaves, or until a further step uses it up, which is assumed to take a second. Only the time that a site spends unreacted is counted, so a rate can exceed that step's. A layer's group that leaves as a molecule counts as lost only once it's in the gas. An H atom that splits off an arriving molecule on a metal is assumed not to return. The rate includes the wait for a molecule, so it can't exceed the collisions, and methods that all reach that limit may still differ on the barrier. Tunnelling, other conformers and a weakly bound molecule's free gliding are left out, so the spread isn't the whole error. These are single steps on an ideal face, and not rates of growth.", "celsius": [150, 250, 350], "pressures_Pa": {"precursor": 10, "inhibitor": 100, "co-reactant": 100}}, "surfaces": {"Cu(111)": {"is": "bare Cu(111)", "work_function_eV": {"r²SCAN+rVV10": 4.93}}, "SiOCH": {"is": "methylated amorphous SiO₂ (a model of SiOCH), with 2.8 Si–CH₃ and 1.4 OH per nm²", "note": "This is one patch of 1.5 nm² of one glass, whose sites differ from each other and from other patches'. It has strained small rings, and hollows about 5 Å deep. Its methyls are all on top, where a real low-k film also has them inside, and often pores.", "slab's_band_edges_from_the_vacuum_eV": {"r²SCAN+rVV10": {"highest_filled": -7.73, "lowest_empty": -1.43}, "HSE06-D3(BJ)": {"highest_filled": -8.57, "lowest_empty": -1.24}}}}, "precursor_on_the_clean_surfaces": {"Cu(111)": {"cell": "0.88 nm², 64 atoms before the gas, 4×4 k-points and 510 eV", "whole_molecule": {"held_by": "3 bonds between its Al and the face's Cu and 2 bonds between its Cl and the face's Cu", "shortest_distances_Å": {"its Al to the face's Cu": 2.48, "its Cl to the face's Cu": 2.54}, "its_most_stretched_bond": "Al–Cl, by 6%", "bader_charge_of_the_bound_molecule_e": -0.02, "binding_energy_eV": {"r²SCAN+rVV10": -1.62, "rev-vdW-DF2": -1.23, "optB88-vdW": -1.27, "spread": "0.39 eV (24%)"}, "vibrations": "calculated", "desorption": {"log10_prefactor_per_second_at_250_C": 15.9, "log10_rate_constant_per_second": {"r²SCAN+rVV10": [-2.1, 1.3, 3.7], "rev-vdW-DF2": [2.4, 5.0, 6.8], "optB88-vdW": [2.0, 4.7, 6.5], "spread": [4.5, 3.7, 3.1]}}}, "fastest_reaction_by_r²SCAN+rVV10_at_250_C": {"equation": "AlCl₃ → AlCl₂* + Cl*", "doubts": ["Some of these results are doubtful; see the notes after them."], "sort": "scission of its Al–Cl bond", "lengths_at_its_top_Å": {"Al–Cl, parting": 3.51}, "bader_charge_of_the_gas's_atoms_at_its_end_e": -0.06, "barrier_eV": {"r²SCAN+rVV10": 0.18, "rev-vdW-DF2": 0.21, "optB88-vdW": 0.24, "spread": "0.06 eV (33%)"}, "top_eV": {"r²SCAN+rVV10": -1.44, "rev-vdW-DF2": -1.02, "optB88-vdW": -1.03, "spread": "0.42 eV (29%)"}, "reaction_energy_eV": {"r²SCAN+rVV10": -1.57, "rev-vdW-DF2": -1.11, "optB88-vdW": -1.1, "spread": "0.47 eV (30%)"}, "vibrations": "calculated", "log10_prefactor_per_second_at_250_C": 12.5, "notes_on_the_results": {"doubts": ["By r²SCAN+rVV10 at 250 °C its product mostly falls back, so its rate rests on the assumed further step, and would be higher if that is quicker, as when its parts move apart on the metal or one of them desorbs."]}}, "log10_rate_of_the_fastest_reaction_per_site_per_second": {"r²SCAN+rVV10": [-0.4, -0.3, -0.3], "rev-vdW-DF2": [-1.2, -1.8, -3.3], "optB88-vdW": [-1.8, -2.0, -3.4], "spread": [1.4, 1.7, 3.1]}}, "SiOCH": {"cell": "1.45 nm², 109 atoms before the gas, 1×1 k-points and 540 eV", "whole_molecule": {"held_by": "1 bond between its Al and the face's O", "shortest_distances_Å": {"its Al to the face's O": 1.89}, "bader_charge_of_the_bound_molecule_e": 0.01, "binding_energy_eV": {"r²SCAN+rVV10": -1.45, "rev-vdW-DF2": -1.24, "optB88-vdW": -1.42, "HSE06-D3(BJ)": -1.52, "ωB97M-V": -1.46, "spread": "0.28 eV (19%)"}, "vibrations": "calculated", "desorption": {"log10_prefactor_per_second_at_250_C": 17.0, "log10_rate_constant_per_second": {"r²SCAN+rVV10": [1.1, 4.2, 6.2], "rev-vdW-DF2": [3.6, 6.2, 7.9], "optB88-vdW": [1.4, 4.4, 6.4], "HSE06-D3(BJ)": [0.2, 3.4, 5.6], "ωB97M-V": [1.0, 4.1, 6.1], "spread": [3.4, 2.8, 2.3]}}}, "fastest_reaction_by_r²SCAN+rVV10_at_250_C": {"equation": "O–H* + AlCl₃ → O–AlCl₂* + HCl", "doubts": ["Some of these results are doubtful; see the notes after them."], "sort": "exchange of its Cl with the face's O–H", "lengths_at_its_top_Å": {"O–H, parting": 1.62, "H–Cl, forming": 1.36, "Al–O, forming": 1.73}, "barrier_eV": {"r²SCAN+rVV10": 0.79, "rev-vdW-DF2": 0.67, "optB88-vdW": 0.69, "HSE06-D3(BJ)": 0.81, "ωB97M-V": 0.88, "spread": "0.21 eV (27%)"}, "top_eV": {"r²SCAN+rVV10": -0.66, "rev-vdW-DF2": -0.57, "optB88-vdW": -0.73, "HSE06-D3(BJ)": -0.71, "ωB97M-V": -0.58, "spread": "0.16 eV (24%)"}, "reaction_energy_with_the_by_product_in_the_gas_eV": {"r²SCAN+rVV10": -0.26, "rev-vdW-DF2": -0.23, "optB88-vdW": -0.36, "HSE06-D3(BJ)": -0.33, "ωB97M-V": -0.31, "spread": "0.13 eV (50%)"}, "desorption_barrier_of_the_by_product_eV": {"r²SCAN+rVV10": 0.54, "rev-vdW-DF2": 0.45, "optB88-vdW": 0.49, "HSE06-D3(BJ)": 0.53, "ωB97M-V": 0.45, "spread": "0.09 eV (17%)"}, "vibrations": "calculated", "log10_prefactor_per_second_at_250_C": 12.8, "notes_on_the_results": {"doubts": ["Another proposed path, which might be lower, came to nothing in DFT."]}}, "log10_rate_of_the_fastest_reaction_per_site_per_second": {"r²SCAN+rVV10": [3.4, 4.3, 4.2], "rev-vdW-DF2": [4.3, 4.3, 4.1], "optB88-vdW": [4.2, 4.3, 4.2], "HSE06-D3(BJ)": [3.4, 4.3, 4.2], "ωB97M-V": [3.4, 4.2, 4.1], "spread": [0.9, 0.1, 0.1]}}}, "inhibitor_on_the_clean_surfaces": {"Cu(111)": {"cell": "0.88 nm², 64 atoms before the gas, 4×4 k-points and 510 eV", "whole_molecule": {"held_by": "no bond or hydrogen bond, going by distances", "shortest_distances_Å": {"its N to the face's Cu": 2.36}, "its_most_stretched_bond": "Si–N, by 4%", "bader_charge_of_the_bound_molecule_e": 0.0, "binding_energy_eV": {"r²SCAN+rVV10": -0.93, "rev-vdW-DF2": -0.66, "optB88-vdW": -0.81, "spread": "0.27 eV (29%)"}, "vibrations": "calculated", "desorption": {"log10_prefactor_per_second_at_250_C": 18.0, "log10_rate_constant_per_second": {"r²SCAN+rVV10": [7.8, 9.7, 11.0], "rev-vdW-DF2": [11.0, 12.4, "at once"], "optB88-vdW": [9.2, 10.9, 12.0], "spread": [3.2, 2.7, null]}}}, "fastest_reaction_by_r²SCAN+rVV10_at_250_C": {"equation": "SiMe₃(NMe₂) → C₅H₁₄NSi* + H*, by C–H scission", "doubts": ["Some of these results are doubtful; see the notes after them."], "sort": "scission of one of its C–H bonds", "lengths_at_its_top_Å": {"C–H, parting": 2.1}, "bader_charge_of_the_gas's_atoms_at_its_end_e": -0.26, "barrier_eV": {"r²SCAN+rVV10": 0.96, "rev-vdW-DF2": 0.87, "optB88-vdW": 0.94, "spread": "0.09 eV (9%)"}, "top_eV": {"r²SCAN+rVV10": 0.03, "rev-vdW-DF2": 0.21, "optB88-vdW": 0.13, "spread": "0.18 eV"}, "reaction_energy_eV": {"r²SCAN+rVV10": -0.37, "rev-vdW-DF2": -0.09, "optB88-vdW": -0.17, "spread": "0.28 eV (76%)"}, "vibrations": "calculated", "log10_prefactor_per_second_at_250_C": 13.2, "notes_on_the_results": {"doubts": ["By r²SCAN+rVV10 at 250 °C its H could return within a second, so its rate holds only if that H is carried off."]}}, "log10_rate_of_the_fastest_reaction_per_site_per_second": {"r²SCAN+rVV10": [0.8, 0.7, 0.7], "rev-vdW-DF2": [-1.3, -1.0, -0.8], "optB88-vdW": [-0.3, -0.2, -0.1], "spread": [2.1, 1.7, 1.5]}, "other_reactions": [{"equation": "SiMe₃(NMe₂) → SiMe₃* + NMe₂*", "r²SCAN+rVV10": {"reaction_energy_eV": -0.45}}]}, "SiOCH": {"cell": "1.45 nm², 109 atoms before the gas, 1×1 k-points and 540 eV", "whole_molecule": {"held_by": "1 hydrogen bond between its N and the face's H", "shortest_distances_Å": {"its N to the face's H": 1.68}, "bader_charge_of_the_bound_molecule_e": 0.08, "binding_energy_eV": {"r²SCAN+rVV10": -0.84, "rev-vdW-DF2": -0.79, "optB88-vdW": -0.98, "HSE06-D3(BJ)": -0.88, "ωB97M-V": -0.82, "spread": "0.19 eV (23%)"}, "vibrations": "calculated", "desorption": {"log10_prefactor_per_second_at_250_C": 18.2, "log10_rate_constant_per_second": {"r²SCAN+rVV10": [9.3, 11.0, 12.2], "rev-vdW-DF2": [9.9, 11.5, 12.6], "optB88-vdW": [7.6, 9.7, 11.0], "HSE06-D3(BJ)": [8.8, 10.6, 11.8], "ωB97M-V": [9.5, 11.2, 12.3], "spread": [2.3, 1.8, 1.6]}}}, "fastest_reaction_by_r²SCAN+rVV10_at_250_C": {"equation": "O–H* + SiMe₃(NMe₂) → O–SiMe₃* + HNMe₂", "sort": "exchange of its NMe₂ with the face's O–H", "lengths_at_its_top_Å": {"O–H, parting": 1.65, "H–N, forming": 1.05, "Si–O, forming": 2.31}, "barrier_eV": {"r²SCAN+rVV10": 0.56, "rev-vdW-DF2": 0.52, "optB88-vdW": 0.49, "HSE06-D3(BJ)": 0.58, "ωB97M-V": 0.5, "spread": "0.09 eV (16%)"}, "top_eV": {"r²SCAN+rVV10": -0.28, "rev-vdW-DF2": -0.27, "optB88-vdW": -0.49, "HSE06-D3(BJ)": -0.3, "ωB97M-V": -0.32, "spread": "0.22 eV (79%)"}, "reaction_energy_with_the_by_product_in_the_gas_eV": {"r²SCAN+rVV10": -1.0, "rev-vdW-DF2": -0.93, "optB88-vdW": -1.06, "HSE06-D3(BJ)": -1.07, "ωB97M-V": -1.02, "spread": "0.14 eV (14%)"}, "desorption_barrier_of_the_by_product_eV": {"r²SCAN+rVV10": 0.41, "rev-vdW-DF2": 0.4, "optB88-vdW": 0.57, "HSE06-D3(BJ)": 0.46, "ωB97M-V": 0.45, "spread": "0.17 eV (41%)"}, "vibrations": "calculated", "log10_prefactor_per_second_at_250_C": 11.9}, "log10_rate_of_the_fastest_reaction_per_site_per_second": {"r²SCAN+rVV10": [0.6, 0.3, 0.0], "rev-vdW-DF2": [0.5, 0.2, 0.0], "optB88-vdW": [3.0, 2.2, 1.7], "HSE06-D3(BJ)": [0.8, 0.4, 0.2], "ωB97M-V": [1.1, 0.6, 0.4], "spread": [2.5, 2.0, 1.7]}}}, "inhibitor_layers": {"Cu(111)": {"form": "a layer of SiC₅H₁₄N from SiMe₃(NMe₂), held by C–Cu bonds (SiMe₃(NMe₂) → SiC₅H₁₄N* + ½ H₂)", "height_Å": 6.2, "bonds_to_the_face": {"C–Cu": {"for_each_molecule": 1.5, "mean_Å": 2.17}, "N–Cu": {"for_each_molecule": 0.2, "mean_Å": 2.19}}, "share_of_the_face_hidden_from_above": 0.98, "widest_opening_from_above_Å": 0.5, "widest_opening_with_one_missing_Å": 5.2, "energy_of_adding_the_first_eV": {"r²SCAN+rVV10": -0.1, "rev-vdW-DF2": 0.21, "optB88-vdW": 0.15, "spread": "0.31 eV (310%)"}, "notes_on_the_results": {"doubts": ["By r²SCAN+rVV10 this form wouldn't be taken up in 100 s at 100 Pa and then stay for a second, between 100 and 300 °C, so the layer may not form.", "At 200 °C, with the inhibitor at 100 Pa and what it gives off at 0.1 Pa, this layer's free energy is about 2.2 eV a cell above that of the clean face, by r²SCAN+rVV10 and a lone molecule's thermal terms. So it would fill only with more of the inhibitor, or less of that gas."]}}, "SiOCH": {"form": "a layer of SiC₃H₉ from SiMe₃(NMe₂), held by Si–O bonds, in place of some of the face's H (SiMe₃(NMe₂) + H* → SiC₃H₉* + C₂H₇N)", "doubts": ["Some of these results are doubtful; see the notes after them."], "molecules_in_the_cell": 1, "molecules_per_nm2": 0.7, "height_Å": 3.1, "bonds_to_the_face": {"Si–O": {"for_each_molecule": 1.0, "mean_Å": 1.65}}, "share_of_the_face_hidden_from_above": 0.2, "widest_opening_from_above_Å": 10.4, "face's_protons_left_in_the_cell": {"O–H": 1}, "energy_of_adding_the_first_eV": {"r²SCAN+rVV10": -1.0, "rev-vdW-DF2": -0.94, "optB88-vdW": -1.09, "HSE06-D3(BJ)": -1.1, "ωB97M-V": -1.03, "spread": "0.16 eV (16%)"}, "loss_by_H₂O": {"equation": "C₃H₉Si* + H₂O → C₃H₁₀OSi + H*", "top_eV": {"r²SCAN+rVV10": 1.09, "rev-vdW-DF2": 1.06, "optB88-vdW": 1.05, "HSE06-D3(BJ)": 1.21, "ωB97M-V": 1.15, "spread": "0.16 eV (15%)"}, "reaction_energy_with_the_by_product_in_the_gas_eV": {"r²SCAN+rVV10": 0.47, "rev-vdW-DF2": 0.47, "optB88-vdW": 0.61, "HSE06-D3(BJ)": 0.63, "ωB97M-V": 0.54, "spread": "0.16 eV (34%)"}, "vibrations": "calculated", "log10_rate_per_molecule_per_second": {"r²SCAN+rVV10": [-12.8, -10.2, -8.4], "rev-vdW-DF2": [-12.5, -9.9, -8.2], "optB88-vdW": [-12.2, -9.7, -8.0], "HSE06-D3(BJ)": [-14.2, -11.3, -9.4], "ωB97M-V": [-13.4, -10.7, -8.9], "spread": [2.0, 1.6, 1.4]}}, "notes_on_the_results": {"doubts": ["The layer that we call full hides 20% of the face, not counting the face's own groups, and has an opening 10.4 Å wide. One more molecule can be added, and only our criterion on its energy stops the layer there."]}}}, "precursor_on_a_full_layer": {"Cu(111)": "It wasn't calculated, since this layer isn't shown to stay at any of these temperatures, by any of the methods.", "SiOCH": {"cell": "1.45 nm², with 121 atoms in the slab and its layer, 1×1 k-points and a cutoff of 540 eV", "whole_molecule": {"held_by": "bonding of its Al to the face's O", "shortest_distances_Å": {"its Al to the face's O": 1.93}, "height_of_its_Al_above_the_undisturbed_layer's_highest_heavy_atom_Å": -1.5, "bader_charge_of_the_bound_molecule_e": 0.01, "binding_energy_eV": {"r²SCAN+rVV10": -1.21, "rev-vdW-DF2": -1.04, "optB88-vdW": -1.21, "HSE06-D3(BJ)": -1.24, "ωB97M-V": -1.26, "spread": "0.22 eV (18%)"}, "vibrations": "estimated", "desorption": {"log10_prefactor_per_second_at_250_C": 18.0, "log10_rate_constant_per_second": {"r²SCAN+rVV10": [4.3, 7.0, 8.7], "rev-vdW-DF2": [6.3, 8.6, 10.1], "optB88-vdW": [4.3, 7.0, 8.7], "HSE06-D3(BJ)": [3.9, 6.6, 8.4], "ωB97M-V": [3.7, 6.4, 8.3], "spread": [2.6, 2.2, 1.8]}}}, "fastest_reaction_by_r²SCAN+rVV10_at_250_C": {"equation": "O–[C₃H₉Si]* + AlCl₃ → O–AlCl₂* + [C₃H₉Si]Cl, where the inhibitor's group is in square brackets", "sort": "an attack across the Si–O bond that anchors the inhibitor", "lengths_at_its_top_Å": {"Si–O, parting": 2.34, "Si–Cl, forming": 2.61, "Al–O, forming": 1.8}, "barrier_eV": {"r²SCAN+rVV10": 1.32, "rev-vdW-DF2": 1.25, "optB88-vdW": 1.23, "HSE06-D3(BJ)": 1.37, "ωB97M-V": 1.3, "spread": "0.14 eV (11%)"}, "reaction_energy_with_the_by_product_in_the_gas_eV": {"r²SCAN+rVV10": 0.03, "rev-vdW-DF2": 0.05, "optB88-vdW": 0.08, "HSE06-D3(BJ)": 0.06, "ωB97M-V": 0.05, "spread": "0.05 eV"}, "desorption_barrier_of_the_by_product_eV": {"r²SCAN+rVV10": 1.08, "rev-vdW-DF2": 1.03, "optB88-vdW": 1.23, "HSE06-D3(BJ)": 1.19, "ωB97M-V": 1.1, "spread": "0.20 eV (19%)"}, "vibrations": "calculated and estimated", "log10_prefactor_per_second_at_250_C": 13.1}, "log10_rate_of_the_fastest_reaction_per_site_per_second": {"r²SCAN+rVV10": [-3.5, -2.7, -2.4], "rev-vdW-DF2": [-4.3, -3.7, -3.2], "optB88-vdW": [-1.9, -1.7], "HSE06-D3(BJ)": [-3.9, -2.9], "ωB97M-V": [-3.1, -2.1, -1.9]}}}, "precursor_on_a_layer_with_one_molecule_missing": {"Cu(111)": "It wasn't calculated, since this layer isn't shown to stay at any of these temperatures, by any of the methods.", "SiOCH": "The cell holds one molecule, so this is the clean surface."}, "comparison": {"about": "These are calculated steps on ideal slabs, and no forecast of whether or where a film grows, even where the methods agree. A rule that we built on such steps called 22 of 50 published cases of selective deposition rightly (44%), where always saying “no selectivity” gets 25. What follows comes from the same states as the rates above. The precursor's uptake is how often an empty site gains it for at least a second. Where the bound molecule stays that long, every collision is assumed to count, less any that a calculated saddle before that state turns back. Otherwise it's the collisions times the chance of its likeliest reaction that leaves its central atom there. It has a range where a product can fall back or carry that atom off, or where the whole molecule, if it ignored its neighbours, would fill most sites but leaves within a second, as the further step that uses that state up takes a second or no time. Where r²SCAN+rVV10 has a by-product leave within that second, its calculated exit is the further step, and gives no range. By our own criterion the inhibitor stays where a lone molecule takes the layer's form within 100 s at 100 Pa, and then can't return to the gas within a second. A form that loses an H to a metal, or an acidic one to a bare metallic nitride's N or a metal's adsorbed O (whose hop to the metal is assumed), stays instead unless it's over 0.2 eV uphill in free energy, with that H adsorbed or gone as H₂ at 0.1 Pa, and always where we lack the H's energy. The layer is then taken to be complete, unless heat removes one of its molecules, or takes one over the top of a scission on a metal (other than a β hydrogen's), within a second, which may only thin it, and the precursor then has no rate. Nor has it where a form that wouldn't last crosses such a top, or loses one of two fragments other than H, sooner than it returns to the gas. Otherwise, where no form stays the surface is taken to be clean, though a few molecules may still break there, and where only another form does, whose layer wasn't calculated, the precursor has no rate. A layer is full by our own cut-off on what a further molecule gains, and a missing molecule's site is as it was before the inhibitor came. Further bonds, cross-links and reactions of a molecule's leftover ligands are left out, and only a few sorts of loss were searched. A form that has given off a by-product is assumed not to return, though on a hydroxylated oxide it might, by taking a neighbouring OH's proton.", "the_inhibitor's_fate": {"Cu(111)": {"r²SCAN+rVV10": ["doesn't stay", "doesn't stay", "doesn't stay"], "rev-vdW-DF2": ["doesn't stay", "doesn't stay", "doesn't stay"], "optB88-vdW": ["doesn't stay", "doesn't stay", "doesn't stay"]}, "SiOCH": {"note": "These leave out its decomposition, which has no calculated rate.", "r²SCAN+rVV10": ["stays", "stays", "stays"], "rev-vdW-DF2": ["stays", "stays", "stays"], "optB88-vdW": ["stays", "stays", "stays"], "HSE06-D3(BJ)": ["stays", "stays", "stays"], "ωB97M-V": ["stays", "stays", "stays"]}}, "log10_of_the_precursor's_uptake_on_Cu(111)_over_that_on_SiOCH": {"without the inhibitor": {"r²SCAN+rVV10": [0.0, "-1.7 to 0.0", "-3.8 to 0.1"], "rev-vdW-DF2": ["-3.7 to 0.0", "-6.0 to 0.0", "-7.4 to 0.2"], "optB88-vdW": ["-3.8 to 0.0", "-6.1 to 0.0", "-7.6 to 0.0"], "spread": [3.8, 4.4, 3.8]}}, "at_250_C": {"the inhibitor": "By r²SCAN+rVV10, on Cu(111) the inhibitor doesn't stay, and on SiOCH it stays. On SiOCH one more molecule would still lower the free energy, by about 0.4 eV, so a real layer may be denser, and may block better. On SiOCH the layer that we call full hides only 20% of the face, not counting any groups of the face's own. On SiOCH no rate is given for the layer's loss by heat.", "without the inhibitor": "By r²SCAN+rVV10, on Cu(111) the precursor is taken up by reacting (AlCl₃ → AlCl₂* + Cl*), at about 10^3 s⁻¹, or at about 10^4 s⁻¹ if the whole molecule, which fills most sites but leaves within a second, is used up at once. On Cu(111) that uptake is an empty site's, but most sites hold the whole molecule, and so react at about 10^0 s⁻¹. On SiOCH the precursor is taken up by reacting (O–H* + AlCl₃ → O–AlCl₂* + HCl), at about 10^4 s⁻¹. Its calculated uptake is left undecided between the two by all 3 methods. It's over 1 s⁻¹ on both by r²SCAN+rVV10."}}, "run_times": {"about": "Measured hours of all the calculations that this pair draws on, most of which other records share. A card is a GPU.", "programs": ["dft", "dft", "PET-MAD-S 1.6.0", "simple-dftd3 1.7"], "r²SCAN+rVV10": {"core_hours": 551.31}, "rev-vdW-DF2": {"core_hours": 50.02}, "optB88-vdW": {"core_hours": 48.57}, "HSE06-D3(BJ)": {"core_hours": 18.86, "card_hours": 0.09}, "ωB97M-V": {"core_hours": 30.79, "card_hours": 0.16}, "searches, and other runs": {"core_hours": 237.91, "card_hours": 0.11}}}